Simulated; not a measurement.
{"fragment": "SiBr3", "formula": "SiBr3", "face": "HfSi(210)", "about": "Part of a network of reactions for the thermal atomic layer deposition of HfSi on itself. The slab was cut from the crystal at rev-vdW-DF2's lattice (a = 6.878, b = 3.778, c = 5.234 Å), and is 6.0 Å thick, with its lowest 42% of atoms held and Si outermost. In rev-vdW-DF2 it had the lowest surface energy of 39 endings of 9 low-index faces that aren't polar, each in its smallest cell, at chemical potentials midway between those of the film's equilibria with its two neighbouring solids. In rev-vdW-DF2's tests of this slab with Cl, CO and an adatom, a finer k-mesh than the energies' moved an energy of adsorption by up to 0.004 eV (0.2%), a wider cell (where the site was the same) by 0.009 eV (0.5%), and more held layers by 0.07 eV (4.1%), where the percentages are of those energies' mean size.", "method": "Plane-wave PAW DFT. rev-vdW-DF2 made the structures and vibrations, from starts that learned potentials proposed, and r²SCAN+rVV10, optB88-vdW and RPBE are single points on those structures. optB88-vdW is close kin to rev-vdW-DF2, so their agreement shows little, and RPBE has no dispersion, so it binds large fragments too weakly. A star marks what is adsorbed. Each fragment is alone in its cell on a clean face, where a film that grows is crowded and rough. Energies are electronic, with no zero-point energy unless they say so. The slab is Hf24Si24, with its lowest 20 atoms held, in a cell of 1.07 nm² by 22.5 Å, with a dipole correction. Its k-mesh is 2×2 shifted for structures and 3×3 for energies, which are extrapolated from a Gaussian smearing of 0.2 eV. Each energy had a search for lower electronic states. rev-vdW-DF2's also tested for a magnet, and the other methods have spin only where it found one. Free molecules and solids were relaxed in rev-vdW-DF2 too, in cells and meshes of their own, and each method has one cutoff for them and the slab. Atoms count as bonded within 1.22 times the sum of their covalent radii plus 0.1 Å, and hollows of different stacking aren't told apart. Wavenumbers are with the slab held still, so by the reduced mass the stretch of a bond to one of its atoms is too low, by up to about half where that atom is much the lighter.", "search": "The learned potential PET-MAD relaxed 112 starts, which were made by docking it at random sites. It then tried 64 changes to the lowest. Another learned potential relaxed 144 more starts. DFT relaxed 3 of the proposed structures.", "known_errors": ["Against 9 binding energies of H, O and small molecules on Ru, Rh and Ir, derived from measurements, the mean absolute error was 0.33 eV (29% of the mean size) in rev-vdW-DF2, 0.49 (43%) in r²SCAN+rVV10, 0.33 (29%) in optB88-vdW and 0.29 (25%) in RPBE. In rev-vdW-DF2, all of them were too strong. RPBE's error is mostly that of NH₃ and two alkanes, which it binds too weakly or not at all. In rev-vdW-DF2, 7 differences between them of over 0.2 eV (0.61 on average) were 25% off, and 100% had the right sign. So rev-vdW-DF2 missed our pass mark (0.2 eV and 25%, with differences under 50% off and 85% right in sign). Trends between faces are barely tested. No measured case had a halogen, a precursor or a large ligand, or was on Mo or a compound.", "A random 75 early fragments were searched again, about three times as hard and from another seed. In rev-vdW-DF2 that found a state over 0.1 eV lower (3% of a mean formation energy) in 6 of them, by at most 0.8 eV. The larger ones among them had had about 50 to 65 starts on PET-MAD, where later ones have 112."], "first_starts_that_became_something_else_on_PET-MAD": {"SiBr2* + Br*": 34, "SiBr* + 2 Br*": 10, "3 Br* + Si*": 6}, "formation_energy_eV": {"reaction": "3 HBr(g) + SiH4(g) → SiBr3* + 3.5 H2(g)", "rev-vdW-DF2": -4.52, "r²SCAN+rVV10": -4.55, "optB88-vdW": -4.64, "RPBE": -3.15, "range": "1.49 eV, 35% of their mean size (0.12 eV without RPBE)", "signs": "agree"}, "in_rev-vdW-DF2": {"bonded": "Si to 1 Hf; Br to 1 Hf (×2)", "bonds_to_the_slab_Å": {"Si2–Hf(s)": [2.62], "Br3–Hf(s)": [2.79], "Br4–Hf(s)": [2.75]}, "own_bonds_Å": {"Br1–Si2": 2.28, "Si2–Br3": 2.5, "Si2–Br4": 2.5}, "bader_charge_e": -0.8, "bader_charges_e": {"Br1": -0.63, "Si2": 0.98, "Br3": -0.57, "Br4": -0.57}, "work_function_eV": {"clean": 4.4, "with_it": 4.89}, "d_band_centre_of_the_bonded_atoms_when_clean_eV": 1.4, "largest_move_of_a_slab_atom_Å": 0.18, "wavenumbers_cm-1": "31 36 48 62 91 98 115 120 127 211 263 396", "poses_and_their_eV_above_it_on_the_structures_mesh": [["Si to 1 Hf; Br to 1 Hf (×2)", 0.0], ["Br to 1 Hf (×2); Si to 1 Hf", 0.0], ["Br to 1 Hf (×3); Si to 1 Si", 0.08]], "structure_Å": "Br1 0.00 0.00 3.49; Si2 -1.19 -0.75 1.70; Br3 -1.60 -3.11 2.42; Br4 -3.46 0.07 2.38; Hf(s) -0.71 -0.52 -0.86; Hf(s) -1.35 -3.78 -0.28; Hf(s) -3.72 0.82 -0.26"}, "run_times": ["a search for a fragment's poses with the learned potential PET-MAD (52 atoms): 339 s on 16 vCPUs (Intel Xeon).", "relaxations with a learned potential, and not DFT (52 atoms): 20 s on one shared H100.", "rev-vdW-DF2 relaxation of a slab, 4 runs (48 to 52 atoms): 65 to 81 s each on 16 vCPUs (AMD EPYC, Intel Xeon).", "rev-vdW-DF2 single point on a slab, with a search for lower electronic states, 4 runs (48 to 52 atoms): 25 to 248 s each on 16 vCPUs (AMD EPYC, Intel Xeon).", "r²SCAN+rVV10 single point on a slab, with a search for lower electronic states, 2 runs (48 to 52 atoms): 90 to 183 s each on 16 vCPUs (AMD EPYC, Intel Xeon).", "optB88-vdW single point on a slab, with a search for lower electronic states, 2 runs (48 to 52 atoms): 44 to 50 s each on 16 vCPUs (AMD EPYC).", "RPBE single point on a slab, with a search for lower electronic states, 2 runs (48 to 52 atoms): 24 to 75 s each on 16 vCPUs (AMD EPYC, Intel Xeon).", "rev-vdW-DF2 force constants of an adsorbate by finite differences in the DFT code (52 atoms): 300 s on 16 vCPUs (AMD EPYC)."]}